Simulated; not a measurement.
{"material": "amorphous Si₄O₅N₂", "defect": "B in place of Si", "method": "These results are calculated by density functional theory, in the hybrid HSE06 unless a key names another functional. The film is modelled by 6 periodic cells, with no surface, which were chosen from 32 for a low energy, a wide gap and few dangling bonds. First learned NEP potentials quenched them from the melt at about 4 K/ps and a chosen density, with springs against gas molecules, and the learned PET-MAD-S 1.6 annealed those. r²SCAN then aged each by keeping whichever of over 100 local disturbances lowered it, and r²SCAN+rVV10 relaxed it to zero stress. Plain r²SCAN then relaxed its atoms once more. Each site is a random Si atom of a cell. The film only relaxes about the defect, and isn't melted or annealed with it, so an impurity that was there during growth may be bonded otherwise. Our plane-wave PAW DFT code relaxed each charge at fixed volume and spin, first in r²SCAN (500 eV) from distorted starts and from the neighbouring charges' structures, and then in HSE06 (450 eV) from the best of those, at the k-point (¼, ¼, ¼), with Γ too for the band edges. Spin–orbit coupling and zero-point motion are left out. Charged cells have Kumagai and Oba's correction, and vertical levels that of Gake et al., both in our own code, with the film's dielectric constants from perturbation theory in r²SCAN, at Γ in one to three of its cells.", "known_error": "In our tests, mostly on vacancies, H and main-group guests in oxides and nitrides, a site's thermodynamic level in HSE06 moved by 0.05 eV in VASP at the same structures (root mean square), by 0.2 in a cell four times as large, and by 0.2 with 60% more starts, which moved a mean of six sites by 0.1. Most hardly moved, and a few by 1 eV or more. Those starts moved HSE06's vertical levels by 0.4 eV, and formation energies in both HSE06 and r²SCAN by 0.2, apart from two sites in Si₃N₄. Where we compared them, HSE06's gaps of such cells lay from about 1.5 eV under measured ones (SiO₂ and AlN) to about 1 over (Nb₂O₅), so whether a level near an edge is in a real film's gap isn't settled.", "check_against_measurements": "We found no measured level of an identified defect in an amorphous nitride. In HSE06, eleven vertical levels in amorphous oxides were 0.9 eV from measured absorption, photoemission and detrapping energies (root mean square), which misses our bar of 0.6, though an absorption also has the attraction that these leave out. The error in a change was 1.2 eV, against 2.1 for predicting none. HSE06's thermodynamic levels in two silicate glasses failed against redox potentials in melts: under 80% of pairs were in order, and changes were worse than predicting none. A melt compensates each charge and these cells don't, and the errors follow the defect's charge, by about 1 eV for each unit.", "warnings": ["Some of these results are doubtful; see the notes after them."], "definitions": "A level is the Fermi level at which two relaxed charges are equal in energy, whatever barrier lies between them. A vertical level keeps the atoms of its first charge, and has no attraction between electron and hole. Each method's edges are its own highest filled and lowest empty levels of the same cell with nothing added. They can be tail states, and they and the film's own traps can lie on the miscoordinated atoms that a fast quench leaves. U is the level at which a charge gains an electron less that at which it loses one. It is given only at sites where every carrier is on or beside the defect, and the spin on the B changes in both steps with no bond between anions made or broken, so its mean needn't be the difference of the mean levels. A carrier counts as spread if under about half of it lies in a sphere of 15 atoms' volume. So small a cell can't hold a shallow, hydrogen-like state. A state with no unpaired electron is spin-restricted. Each method has its own state of each charge, which is the lowest that it found, except that one with a spread carrier has to be 0.7 eV lower to count, and one with a carrier trapped elsewhere 0.5 eV. Charges that weren't tried can be lower, as the film itself can trap further carriers. A bond is any contact within 0.45 Å of the covalent radii's sum that no third atom bridges at over 80°. Formation energies have the Fermi level at the method's own valence edge, and exchange atoms with α-rhombohedral B and Si. They leave out what the glass itself gained, where undoing the defect shows a gain. If the B held all the change, its formal valence would be the charge plus 4. An atom's spin or share is that in its Voronoi cell.", "charges_tried": ["0", "−1"], "site": "3 of 6", "place_angstrom": [4.74, 7.85, 0.46], "bonds_of_the_Si_that_was_there_in_r2scan": "O at 1.61, O at 1.61, O at 1.62, O at 1.63 Å", "the_host_cells_atoms_by_number_of_bonds_in_r2scan": {"N": {"2": 1, "3": 19}, "O": {"2": 49, "3": 1}, "Si": {"4": 40}}, "structure_before_relaxing_made_from_the_r2scan_host": {"lattice_angstrom": [[11.6, 0.267, -0.137], [0.267, 11.379, 0.111], [-0.137, 0.111, 11.269]], "positions_angstrom": {"N1": [10.66, 8.31, 9.76], "N2": [6.32, 10.65, 8.86], "N3": [9.03, 11.58, 1.66], "N4": [0.38, 2.73, 5.43], "N5": [5.75, 4.04, 0.46], "N6": [9.39, 2.13, 3.01], "N7": [0.46, 5.58, 5.05], "N8": [8.71, 9.1, 3.46], "N9": [8.63, 5.84, 7.69], "N10": [0.14, 0.65, 1.58], "N11": [6.67, 2.21, 2.33], "N12": [10.75, 4.31, 6.97], "N13": [6.75, 9.85, 6.01], "N14": [4.08, 11.04, 10.7], "N15": [3.14, 1.03, 8.37], "N16": [11.04, 7.17, 7.24], "N17": [11.23, 8.55, 4.75], "N18": [7.51, 11.49, 4.0], "N19": [1.23, 5.93, 2.29], "N20": [3.11, 2.29, 5.88], "O21": [8.53, 3.52, 9.01], "O22": [10.58, 6.41, 0.52], "O23": [11.06, 1.41, 7.45], "O24": [10.73, 4.4, 2.2], "O25": [3.9, 9.74, 8.29], "O26": [10.17, 6.84, 2.97], "O27": [8.75, 8.47, 7.62], "O28": [2.94, 11.08, 1.73], "O29": [3.9, 3.63, 8.17], "O30": [2.16, 3.85, 3.79], "O31": [10.66, 10.77, 3.22], "O32": [3.96, 5.94, 7.03], "O33": [4.07, 2.56, 1.99], "O34": [8.33, 3.08, 0.31], "O35": [1.47, 10.13, 3.6], "O36": [3.3, 7.2, 0.8], "O37": [1.34, 1.04, 10.48], "O38": [1.55, 10.59, 7.69], "O39": [4.62, 1.1, 4.02], "O40": [4.81, 9.13, 1.45], "O41": [5.85, 6.69, 0.59], "O42": [3.05, 4.59, 0.67], "O43": [1.83, 1.27, 3.64], "O44": [1.87, 7.54, 6.35], "O45": [5.56, 0.97, 6.52], "O46": [10.76, 10.06, 7.71], "O47": [6.25, 8.66, 4.02], "O48": [3.63, 11.07, 6.06], "O49": [3.56, 2.44, 10.71], "O50": [9.65, 4.41, 4.5], "O51": [1.16, 6.38, 10.83], "O52": [8.02, 4.45, 2.36], "O53": [11.61, 11.2, 5.51], "O54": [8.81, 10.16, 10.03], "O55": [7.75, 1.23, 9.98], "O56": [11.31, 10.87, 10.62], "O57": [6.25, 4.62, 7.84], "O58": [5.22, 0.18, 1.65], "O59": [1.4, 2.96, 7.97], "O60": [4.95, 8.57, 10.26], "O61": [7.26, 5.57, 10.06], "O62": [10.77, 5.58, 9.39], "O63": [6.6, 7.23, 6.44], "O64": [3.04, 6.22, 4.48], "O65": [4.67, 5.67, 9.63], "O66": [4.3, 8.2, 5.75], "O67": [10.1, 9.19, 1.02], "O68": [8.22, 11.56, 7.68], "O69": [10.29, 2.01, 10.48], "O70": [8.93, 7.15, 5.3], "Si71": [2.94, 1.07, 10.08], "Si72": [4.12, 3.39, 0.61], "Si73": [5.16, 1.51, 2.57], "Si74": [10.22, 0.91, 2.2], "Si75": [3.32, 6.95, 5.93], "Si76": [3.11, 10.95, 7.59], "Si77": [11.1, 5.98, 1.97], "Si78": [7.33, 9.91, 4.32], "Si79": [1.48, 0.11, 2.59], "Si80": [4.7, 5.01, 8.13], "Si81": [7.89, 1.13, 2.8], "Si82": [7.65, 4.85, 8.64], "Si83": [8.73, 2.47, 10.25], "Si84": [4.25, 1.02, 5.56], "Si85": [11.66, 11.25, 7.12], "Si86": [5.82, 5.58, 10.8], "Si87": [10.34, 5.67, 7.84], "Si88": [5.88, 8.44, 5.6], "Si89": [10.32, 8.54, 8.07], "Si90": [9.41, 10.02, 2.23], "Si91": [8.19, 7.19, 6.76], "Si92": [10.2, 9.68, 10.7], "Si93": [9.71, 7.88, 4.1], "Si94": [9.41, 3.85, 3.0], "Si95": [1.88, 2.52, 4.67], "Si96": [2.24, 5.98, 0.85], "Si97": [0.07, 2.6, 7.14], "Si98": [2.92, 2.53, 7.57], "Si99": [11.06, 4.46, 5.28], "Si100": [11.49, 0.99, 10.96], "Si101": [11.18, 6.78, 10.39], "Si102": [7.14, 3.5, 1.34], "Si103": [1.76, 5.41, 3.88], "Si104": [6.72, 11.09, 7.17], "Si105": [0.36, 7.08, 5.94], "Si106": [4.88, 10.02, 9.55], "Si107": [7.88, 11.23, 9.26], "Si108": [11.73, 10.12, 4.33], "Si109": [4.36, 10.63, 1.11], "B110": [4.74, 7.85, 0.46]}}, "gap_in_hse06_ev": 5.06, "gap_in_r2scan_ev": 4.09, "levels": [{"charges": "0/−1", "above_valence_edge_in_hse06_ev": 0.84, "below_conduction_edge_in_hse06_ev": 4.22, "above_valence_edge_in_r2scan_ev": 0.24, "notes_on_hse06": ["Here a carrier lies mainly on the film's atoms beyond the defect's first neighbours at charge 0, in a trap that the film has anyway or that the defect made."]}], "states_in_hse06": [{"charge": "0", "unpaired_electrons": 1, "carriers": "some trapped elsewhere in the film", "lowest_of_the_charges_tried_at_fermi_levels": "below 0.84 eV", "formation_energy_in_r2scan_ev": 3.38, "bonds_of_the_added_B": "O at 1.46, O at 1.46, O at 1.49, O at 1.49 Å", "atoms_with_most_spin": [{"atom": "N18", "spin": 0.81, "from_the_added_atom_angstrom": 5.8, "bonds": "Si at 1.69, Si at 1.70 Å"}], "other_minima": [{"uncorrected_energy_over_this_in_hse06_ev": 0.3, "unpaired_electrons": 1}], "unpaired_electrons_tried_in_either_method": [1], "starts": {"HSE06": 4, "r²SCAN": 8}, "largest_force_ev_per_angstrom": 0.023, "relaxed_positions_of_atoms_that_moved_over_0.15_angstrom": {"N18": [7.64, 11.41, 3.93], "O39": [4.77, 1.11, 4.05], "O40": [4.85, 9.02, 1.34], "O41": [5.7, 6.82, 0.58], "O60": [4.8, 8.51, 10.33], "Si86": [5.73, 5.72, 10.85], "Si96": [2.33, 6.11, 0.82]}}, {"charge": "−1", "unpaired_electrons": 0, "lowest_of_the_charges_tried_at_fermi_levels": "above 0.84 eV", "formation_energy_in_r2scan_ev": 3.62, "correction_included_in_hse06_ev": 0.44, "bonds_of_the_added_B": "O at 1.46, O at 1.46, O at 1.49, O at 1.50 Å", "unpaired_electrons_tried_in_either_method": [0], "starts": {"HSE06": 1, "r²SCAN": 8}, "largest_force_ev_per_angstrom": 0.029, "relaxed_positions_of_atoms_that_moved_over_0.15_angstrom": {"O40": [4.83, 9.01, 1.33], "O41": [5.7, 6.82, 0.57], "O60": [4.8, 8.51, 10.32], "Si86": [5.74, 5.71, 10.84]}}], "notes_on_the_results": {"warnings": ["HSE06 often shares a hole between two O in silica, as at five of our six sites of Al there, where spin resonance finds it on one."]}}